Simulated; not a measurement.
{"formula": "MgSO4", "space_group": "Pnma", "property": "point defect", "of": {"defect": "C on O's site", "site": ["O", "8d", 0.1249, 0.0674, 0.3367]}, "method": {"name": "r²SCAN supercell at one k-point, searched from several starting structures in PBEsol, corrected for its size, and set against HSE06's band edges", "program": "VASP 6.6.1, with our DFT code for the band edges and the permittivity, and pydefect 0.10.1 for the correction", "known_error": "Twenty-four acceptors' levels were 0.26 eV from measured ones on average, and mostly too deep, and localised holes were up to 0.8 eV too deep; formation energies were 0.5 eV off for Schottky and Frenkel pairs, nearly all in halides, and a like calculation of neutral oxygen vacancies was 0.8 eV off."}, "notes": ["The remaining notes are on the crystal's structure and ground state.", "The gap in r²SCAN is typically 20 to 30% too narrow, by our tests."], "caution": "Some of these results are doubtful; see the notes after them.", "structure": {"cell": {"a": 8.611, "b": 6.66, "c": 4.756}, "sites": [["Mg", "4a", 0, 0, 0], ["S", "4c", 0.1788, 0.25, 0.476], ["O", "4c", 0.1244, 0.25, 0.7728], ["O", "4c", 0.3529, 0.25, 0.4613], ["O", "8d", 0.1249, 0.0674, 0.3367]], "relaxed_in": "r²SCAN", "starting_structure": "a measured one from the Crystallography Open Database"}, "values": {"host_band_gap_eV": 7.84, "stable_charges": [2, 1, 0, -1, -2], "transition_levels": [{"charges": "+2/+1", "above_valence_band_eV": 2.51, "below_conduction_band_eV": 5.33}, {"charges": "+1/0", "above_valence_band_eV": 3.48, "below_conduction_band_eV": 4.36}, {"charges": "0/-1", "above_valence_band_eV": null, "below_conduction_band_eV": null}, {"charges": "-1/-2", "above_valence_band_eV": 5.45, "below_conduction_band_eV": 2.39, "kind": "hole localised at the defect"}], "formation_energy_with_fermi_level_at_valence_band_top_eV": {"+2": -0.26, "+1": 2.25, "0": 5.73, "-1": 9.95, "-2": 15.4}, "formation_energy_with_fermi_level_in_mid_gap_eV": 5.73, "growth_for_these_energies": {"favours_the_defect": "most", "chemical_potentials_from_elements_at_0_K_eV": {"C": -0.27, "O": -1.91}, "in_equilibrium_with": ["elemental S", "solid MgCO₃ from the Materials Project"]}, "unpaired_electrons": {"+2": 0, "+1": 1, "0": 0, "-1": 1, "-2": 0}, "capture_of_a_carrier": {"charge_before": 1, "captures": "electron", "zero_phonon_line_eV": 4.36, "relaxation_energy_eV": 1.38, "mean_phonon_energy_meV": 105, "huang_rhys_factor": 13.2, "classical_barrier_to_nonradiative_capture_eV": 1.6, "emission_peak_if_radiative_eV": 2.98, "emission_width_at_300_K_eV": 0.91}}, "ground_state": {"method": "r²SCAN", "program": "our DFT code", "energy_above_hull_meV_per_atom": 5, "magnetic_order": "none"}, "notes_on_the_results": {"notes": ["Charges from +2 to −2 were calculated, in a supercell of 96 atoms whose images lie 10.9 Å apart. There, at one mean-value k-point, away from Γ, VASP relaxed 18 defect structures with PBEsol, and then, with r²SCAN, the best at each charge that the defect held. A relaxation stops, often at its first step in the second functional, once it is predicted to gain under 4 meV more in the first or 8 meV in the second, and that gain is counted. One that runs out of steps may have up to 50 meV left. The size correction (after Kumagai and Oba) uses a static permittivity of 6.6 to 9.5 by axis. Of three sites it is on the one that is lowest at a charge of −2, by 0.32 and 0.63 eV in PBEsol. Its other charges were started only there, and on another site its levels may differ.", "Aligned by the mean electrostatic potential, HSE06's valence-band top lies 0.87 eV below r²SCAN's, and its conduction-band bottom 0.37 eV above r²SCAN's, whose gap is 6.59 eV with the supercell's settings. Unless it is said below, a deep level stays put while those edges move, so its depth changes by that edge's shift.", "The level (0/−1) isn't settled, since if the localised hole comes out too deep, it comes out too near the valence band. The crossing (0/−2) doesn't depend on that, and lies 4.83 eV above the valence-band top. At the level (−1/−2) the hole is localised on a single C (one with 3 Mg and 1 S neighbours). Its energy is taken from the orbital that it empties, in the distorted cell with that orbital filled, since r²SCAN would spread it out, and moves with the valence-band top from r²SCAN to HSE06.", "At a charge of −2, it has 1 S at 1.55 Å and 1 Mg at 2.08 Å, where O had 1 S at 1.46 Å and 1 Mg at 1.98 Å, and lies 0.3 Å off the site, and 2 Mg atoms have moved 0.9 Å towards the defect's site. At a charge of 0, it has 1 O at 1.24 Å, where O had 1 S at 1.46 Å and 1 Mg at 1.98 Å (of which 1 Mg is now 2.25 Å away and 1 S is now 1.88 Å away), and lies 0.6 Å off the site, and one S atom has moved 1.1 Å off its site. At a charge of +1, with one unpaired electron and 94% of the atoms' spin on one S, three O and one C, it has 1 O at 1.17 Å, where O had 1 S at 1.46 Å and 1 Mg at 1.98 Å (of which 1 Mg is now 2.32 Å away and 1 S is now 2.18 Å away), and lies 0.8 Å off the site, and one S atom has moved 1.2 Å off its site. At a charge of +2, it has 1 O at 1.14 Å, where O had 1 S at 1.46 Å and 1 Mg at 1.98 Å (of which 1 Mg is now 2.46 Å away and 1 S is now 2.80 Å away), and lies 1.0 Å off the site, and one S atom has moved 1.6 Å off its site. At a charge of −1 the defect has the localised hole. 58% of its orbital is on one C, with 22% in all on two O nearby. The C's bond to S, of 1.55 Å, lengthens by 0.03 Å, and its 3 bonds to Mg, of 2.08 to 2.28 Å, lengthen by between 0.02 and 1.01 Å. The C moves 0.38 Å relative to those neighbours.", "At a charge of +1 the defect can capture an electron from the conduction-band bottom, which frees 4.36 eV. The atoms then move, by 2.3 amu^½ Å in mass-weighted distance, and give 1.38 eV to phonons, so the emission peaks at 2.98 eV. Of that relaxation, 0.52 eV is the correction for the cell's size, mostly for the ions' polarisation beyond it. The motion and its forces are only those within the cell. By the forces that set off that motion, the phonons' mean energy is 105 meV, and so the Huang–Rhys factor is 13. That makes the band 0.90 eV wide at half its height in the cold, and 0.91 eV at 300 K. The two states' parabolas cross 1.6 eV up, which is the classical barrier to capture without light. Any error in HSE06's gap passes into these energies. Stiff modes rule the phonons' mean energy, so the Huang–Rhys factor is a lower bound. The electron is taken from its band's edge, though by this method it first traps itself in this crystal, by 2.07 eV, which would lower the zero-phonon line by as much. In our tests in GaN, this method's emission peaks were 0.15 to 0.9 eV too low.", "By this method a hole also traps itself in the perfect crystal, by 1.04 eV, so no more than the rest of its depth binds it to the defect.", "These numbers aren't settled, and are only for information. Counted from the valence-band top, the runs put the level (0/−1) at 4.22 eV.", "O₂ is taken as no richer than at 1000 K and 1 bar, and all else is at 0 K. With the Fermi level less than 0.13 eV above the valence-band top, or less than 0.14 eV below the conduction-band bottom, its energy is below zero, so it would form until it had pushed the Fermi level back.", "The charge −1 may not be stable, since its hole moves with a band edge that may lie far beyond HSE06's. Only the nearest neighbours are listed, so longer bonds may be left out. HSE06 often makes so wide a gap too narrow, by a few tenths of an eV or, in the widest, by over 2 eV, so levels may lie further from one edge or both than is given, and one just inside the true gap may be missed. The edges' error also passes into the formation energies of charged states, and of those with a shallow or localised carrier.", "The remaining notes are on the crystal's structure and ground state.", "The crystal lies 5 meV per atom above another structure of this formula, a measured one (COD 2300128) in space group Cmcm."]}, "run_times": {"this_property": ["Our DFT code, r²SCAN single point (24 atoms, 36 k-points): 7 s on 4 vCPUs (Intel Xeon).", "Our DFT code, HSE06 single point with band energies (24 atoms, 24 k-points, bands at 2 k-points): 49 s on 16 vCPUs (Intel Xeon).", "Our DFT code, r²SCAN single point with band energies (24 atoms, 90 k-points, bands at 4 k-points): 18 s on 4 vCPUs (Intel Xeon).", "Our DFT code, r²SCAN DFPT Γ-point phonons, permittivity and Born charges with their ground state (24 atoms, 36 k-points, further k-points of its own for the field's response): 1.9 min on 4 vCPUs (Intel Xeon 6975P-C).", "pydefect, finite-size charge corrections, 28 runs: 2 to 4 s each on 4 vCPUs (AMD EPYC), summing to 69 s.", "Its runs, timed or not, include those on the perfect crystal, and any on an element, but not those behind its hull of competing phases."]}}